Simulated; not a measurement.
{"formula": "Cu2Hg0.25Co0.75SnS4", "space_group": "I-42m", "property": "random alloy", "of": {"alloy": "Cu2Hg1-xCoxSnS4", "x": 0.75}, "method": {"name": "r²SCAN on a special quasirandom cell of 128 atoms, at 0 K and without the entropy of mixing; the gap is HSE06's without spin–orbit coupling, from that cell's highest filled level to its lowest empty one", "program": "The DFT code, and icet 4.0 for the arrangement", "known_error": "We have no test on such alloys, and in our tests on seven alloys with a gap and no moments, whose interaction parameters were between 0 and 0.25 eV, those lay 0.03 eV from measured or fitted values on average, usually above."}, "notes": ["In our tests two codes' mixing energies differed by up to 1.3 meV per atom, which here would be 0.06 eV in the interaction parameter.", "Without a U, r²SCAN's gap in a compound with moments on an open d shell can be several times too narrow, or missing.", "r²SCAN can choose the wrong magnetic order for an end member, or give one to a crystal that really has none.", "Spin–orbit coupling is left out, which may narrow the gap.", "The cell holds only 4 Hg atoms, so it is a rough stand-in for a random alloy.", "The distances are means over each shared site's 4 nearest atoms."], "values": {"band_gap_eV": null, "mixing_energy_meV_per_atom": 4.2, "interaction_parameter_eV_per_shared_site": 0.181, "formation_energy_eV_per_atom": -0.442, "net_spin_moment_μB_per_atom": 0.0, "mean_sizes_of_spin_moments_in_atomic_spheres_μB": {"Co": 2.25}, "density_g_per_cm3": 4.9, "volume_Å3_per_atom": 19.83, "volume_above_vegards_law_percent": -0.1, "mean_nearest_neighbour_distances_Å": {"Hg–S": 2.54, "Co–S": 2.29}}, "structure": {"cell": {"a": 5.421, "c": 10.8}, "sites": [["Cu", "4d", 0, 0.5, 0.25], [{"Hg": 0.25, "Co": 0.75}, "2a", 0, 0, 0], ["Sn", "2b", 0, 0, 0.5], ["S", "8i", 0.2574, 0.2574, 0.3662]], "relaxed_in": "r²SCAN", "starting_structure": "one between the relaxed Cu2HgSnS4 and Cu2CoSnS4, both begun in the structure of Cu2HgSnS4, which is a calculated one from the Materials Project"}, "ground_state": {"method": "r²SCAN", "program": "dft", "energy_above_hull_meV_per_atom": 9}, "notes_on_the_results": {"notes": ["Its gap in HSE06 has no value. The magnetic cell is over our size limit for HSE06, of about 1370 valence electrons.", "Among measured and predicted phases the hull is of Cu3SnS4 (I-42m), Cu2CoSnS4 (I-42m), CuCo2S4 (Fd-3m), SnS (Pnma) and Hg, and lies 5 meV per atom below the end members in this structure, from which the mixing energy is taken.", "The cell's spins were started in the antiferromagnetic order that was found for Cu2CoSnS4. No other start was tried, so a lower state may exist, and a real alloy's spins may be disordered. The mixing energy is taken from each end member's own lowest state, which for Cu2HgSnS4 has no moments.", "The structure is the supercell's average, in Cu2HgSnS4's symmetry, and the atoms lie up to 0.22 Å from its sites. A learned potential took the relaxation's first steps, and DFT finished it.", "The formation energy is relative to fcc Cu, ferromagnetic fcc Co (lower in r²SCAN than its usual form), solid Hg, grey Sn and orthorhombic S₈."]}, "run_times": {"this_property": ["r²SCAN single point, 5 runs (8 atoms): from 10 s (200 k-points, light settings) to 21 s (600 k-points) on 4 vCPUs (AMD EPYC), summing to 73 s.", "r²SCAN relaxation (8 atoms, 245 k-points, 4 steps): 21 s on 4 vCPUs (AMD EPYC).", "r²SCAN single point with band energies, 3 runs (8 atoms, 245 k-points): from 10 s (bands at 11 k-points) to 24 s (bands at 115 k-points) on 4 vCPUs (AMD EPYC), summing to 44 s.", "r²SCAN single point with band energies (8 atoms, 245 k-points, bands at 394 k-points): 19 s on 16 vCPUs (AMD EPYC).", "r²SCAN single point with density of states (8 atoms, 147 k-points, 1,176-point k-mesh for the density of states): 19 s on 4 vCPUs (AMD EPYC).", "r²SCAN+SOC single point with density of states (8 atoms, 147 k-points, 1,176-point k-mesh for the density of states): 47 s on 16 vCPUs (AMD EPYC).", "r²SCAN+SOC single point with band energies (8 atoms, 147 k-points, bands at 10 k-points): 12 s on 16 vCPUs (AMD EPYC).", "The learned potential PET-OMat, first guess at the structure, which DFT may not use (8 atoms): 8 s on 4 vCPUs (AMD EPYC).", "r²SCAN single point, 11 runs: from 5 s (8 atoms, 75 k-points, light settings) to 28 s (16 atoms, 64 k-points, spin-polarised, light settings) on 4 vCPUs (AMD EPYC), summing to 3.0 min.", "r²SCAN single point, 2 runs (16 atoms, spin-polarised): 13 s (64 k-points, light settings) and 24 s (128 k-points) on 16 vCPUs (AMD EPYC).", "r²SCAN single point (128 atoms, 48 k-points, spin-polarised): 10 min on 32 vCPUs (Intel Xeon).", "r²SCAN relaxation, 2 runs (8 atoms, spin-polarised, 5 steps): 17 s (75 k-points) and 20 s (147 k-points) on 4 vCPUs (AMD EPYC).", "r²SCAN relaxation (128 atoms, 3×3×3 k-mesh, spin-polarised, 4 steps): 8.6 min on 32 vCPUs (AMD EPYC).", "r²SCAN single point with band energies, 2 runs (16 atoms, 128 k-points, spin-polarised): 38 s (bands at 41 k-points) and 66 s (bands at 143 k-points) on 16 vCPUs (AMD EPYC).", "r²SCAN single point with band energies, 2 runs (128 atoms, 48 k-points, spin-polarised): 18 min (bands at 8 k-points) and 39 min (bands at 49 k-points) on 32 vCPUs (Intel Xeon).", "The learned potential PET-OMat, relaxations of the shaken end members, with the choice of their supercell (128 atoms): 53 s on 4 vCPUs (AMD EPYC).", "icet and the learned potential PET-OMat, search for a special quasirandom structure, and its relaxation to start DFT from (128 atoms): 66 s on 4 vCPUs (AMD EPYC).", "Together these used 42 vCPU-hours.", "Of these, the runs added for a random alloy's supercell (methods run: r²SCAN, a learned potential) used 42 vCPU-hours.", "A calculation may also rest on runs that weren't added for it.", "Its runs, timed or not, include those on its pure end members."]}}